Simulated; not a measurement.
{"formula": "Cr2Co5Ir", "space_group": "Amm2", "property": "electric field gradients and quadrupole couplings", "method": {"name": "r²SCAN", "program": "dft", "known_error": "These runs use the DFT code's usual PAW data, as the ground state did."}, "notes": ["The gradients are for atoms at rest. Vzz is the tensor's principal value of largest size. A coupling is the size of eQVzz/h, for the isotope's tabulated quadrupole moment Q (Stone, IAEA, INDC(NDS)-0833, 2021). A site's number counts its element's sites in the structure's order.", "Spin–orbit coupling is left out, which can move the gradients at and beside Ir. In our tests it moved some heavy elements' by next to nothing, and Bi's in Bi₂Se₃ by over half.", "The gradients are those of the magnetic state, whose order, uneven filling of the orbitals or slight distortion can give a site a gradient or an asymmetry that the structure's symmetry forbids. Where it makes a site's atoms differ, the largest is given. An NQR line leaves out the hyperfine field of that order, which would split it.", "The remaining notes are on the crystal's structure and ground state.", "r²SCAN puts the magnetic metals Cr, Fe and Co too low in energy beside many of their compounds, so one that has been made can seem unstable, most of all where that element is among its competing phases.", "r²SCAN can give a metal moments that are too large, or that the real one lacks, and can choose the wrong order."], "caution": "Some of these results are doubtful; see the notes after them.", "values": {"sites": {"Cr1": {"Vzz_1e21_V_per_m2": -2.55, "asymmetry": 0.71, "isotope": "53Cr", "quadrupole_coupling_size_MHz": 9.25, "highest_NQR_line_MHz": 5.0}, "Cr2": {"Vzz_1e21_V_per_m2": 1.48, "asymmetry": 0.95, "isotope": "53Cr", "quadrupole_coupling_size_MHz": 5.36, "highest_NQR_line_MHz": 3.06}, "Co1": {"Vzz_1e21_V_per_m2": -0.85, "asymmetry": 0.5, "isotope": "59Co", "quadrupole_coupling_size_MHz": 8.68, "highest_NQR_line_MHz": 1.81}, "Co2": {"Vzz_1e21_V_per_m2": -2.08, "asymmetry": 0.58, "isotope": "59Co", "quadrupole_coupling_size_MHz": 21.1, "highest_NQR_line_MHz": 4.36}, "Co3": {"Vzz_1e21_V_per_m2": 1.62, "asymmetry": 0.35, "isotope": "59Co", "quadrupole_coupling_size_MHz": 16.5, "highest_NQR_line_MHz": 3.49}, "Ir": {"Vzz_1e21_V_per_m2": 11.7, "asymmetry": 0.11, "Vzz_axis": "along b (towards a neighbouring Cr)", "isotope": "191Ir", "quadrupole_coupling_size_MHz": 231, "highest_NQR_line_MHz": 116}}}, "structure": {"cell": {"a": 4.126, "b": 5.101, "c": 8.888}, "sites": [["Cr", "2a", 0, 0, 0], ["Cr", "2b", 0.5, 0, 0.3344], ["Co", "2a", 0, 0, 0.5063], ["Co", "4d", 0, 0.2499, 0.2437], ["Co", "4e", 0.5, 0.2433, 0.585], ["Ir", "2b", 0.5, 0, 0.8307]], "relaxed_in": "r²SCAN", "starting_structure": "a calculated one from the Open Quantum Materials Database"}, "ground_state": {"method": "r²SCAN", "program": "dft", "energy_above_hull_meV_per_atom": 111, "magnetic_order": "ferrimagnetic"}, "notes_on_the_results": {"notes": ["By Löwdin's projections in the DFT code, Ir's d orbitals hold 8.02 electrons, and dxy + dx²−y² − (dxz + dyz)/2 − dz² is −0.01, with z along the axis of Vzz. These counts move charge from anions to cations, so they compare only between sites with like neighbours, and to about 0.03 electron. A positive imbalance makes Vzz more positive, but uneven p orbitals, which aren't counted, often outweigh it.", "The gradient at Ir is less sure than the known error says.", "At Cr1, Cr2, Co1, Co2 and Co3, a coarser mesh of k-points may change the gradient by up to a quarter, or by 0.04 × 10²¹ V/m² where it is small.", "Where the asymmetry is near 1, Vzz's sign and axis say little."]}, "run_times": {"this_property": ["r²SCAN single point with electric field gradients (8 atoms, 4,352 k-points, spin-polarised): 1.9 min on 16 vCPUs (Intel Xeon).", "r²SCAN single point with electric field gradients on a coarser k-mesh as a check (8 atoms, 2,080 k-points, spin-polarised): 1.8 min on 16 vCPUs (Intel Xeon).", "r²SCAN single point (8 atoms, 1,000 k-points, spin-polarised): 91 s on 16 vCPUs (AMD EPYC).", "Together these used 84 vCPU-minutes."]}}